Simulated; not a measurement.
{"formula": "Ge(SO4)2", "space_group": "C2/c", "property": "pair of antisites", "of": {"defect": "O and S on each other's sites", "charge": 0}, "method": {"name": "r²SCAN+rVV10 supercell, relaxed in a fixed cell", "program": "dft", "known_error": "It wasn't checked against measurement; in our tests larger cells changed it by up to 0.52 eV, and may change it by more where the two atoms aren't neighbours or leave their sites."}, "notes": ["Only the neutral defect was calculated, though in a crystal with a gap a charged one may cost less.", "An element's sites are numbered in the order in which the structure lists them.", "The remaining notes are on the crystal's structure and ground state.", "The gap in r²SCAN+rVV10 is typically 20 to 30% too narrow, by our tests."], "values": {"energy_to_exchange_two_nearby_atoms_eV": null}, "structure": {"cell": {"a": 12.419, "b": 6.694, "c": 8.568, "beta": 127.56}, "sites": [["Ge", "4e", 0, 0.0124, 0.25], ["S", "8f", 0.0892, 0.2385, 0.5446], ["O", "8f", 0.0532, 0.2194, 0.1474], ["O", "8f", 0.0869, 0.1871, 0.7147], ["O", "8f", 0.1536, 0.0632, 0.511], ["O", "8f", 0.1535, 0.4249, 0.5804]], "relaxed_in": "r²SCAN+rVV10", "starting_structure": "a calculated one from the Alexandria database"}, "ground_state": {"method": "r²SCAN+rVV10", "program": "dft", "energy_above_hull_meV_per_atom": 67, "magnetic_order": "none"}, "notes_on_the_results": {"notes": ["Its energy isn't settled. Of the 35 atoms over 5.1 Å away, it moves 1 by more than the 0.5 Å that is allowed. The largest such move is O's 0.62 Å, so the supercell may be too small for it, or the crystal unstable. In a supercell of 88 atoms that repeats every 10.9 Å, the calculation gave 7.38 eV for the exchange of O1–S (3.15 Å). A lone swap's energy in this crystal may be very different, so nothing here counts as a value. A learned potential (PET-OMat) gave DFT its first guess. O1–S (1.52 Å) and O2–S (1.51 Å) don't count, since on relaxing one of the two atoms goes back to its own site. But the exchange of O1–S (1.52 Å) then leaves another defect, with an atom of O 1.3 Å from the nearest O site. That takes only about 5.1 eV, on the relaxation's k-points and with no further check, so the crystal may disorder more easily than its swap suggests.", "The remaining notes are on the crystal's structure and ground state.", "The crystal lies 67 meV per atom above another structure of this formula, one from our own calculations in space group P-3, whose strongest bonds, judged by their lengths, form layers."]}, "run_times": {"this_property": ["The learned potential PET-OMat, relaxations of a supercell with an antisite pair, 2 runs (88 atoms): 3.6 min (5 defect positions) and 4.5 min (4 defect positions) on 16 vCPUs (AMD EPYC).", "r²SCAN+rVV10 relaxation in a fixed cell, 11 runs (88 atoms, 9 k-points): from 68 s (9 steps) to 8.1 min (spin-polarised, 38 steps) on 16 vCPUs (AMD EPYC), summing to 30 min.", "r²SCAN+rVV10 single point, 13 runs: from 13 s (22 atoms, 64 k-points) to 73 s (88 atoms, 9 k-points, spin-polarised) on 16 vCPUs (AMD EPYC), summing to 11 min.", "r²SCAN+rVV10 single point (22 atoms, 36 k-points): 10 s on 4 vCPUs (AMD EPYC).", "Together these used 13 vCPU-hours.", "Its runs, timed or not, include those on the perfect crystal."]}}